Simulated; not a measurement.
{"formula": "ZnAl2Se4", "space_group": "I-4", "property": "point defect", "of": {"defect": "Al vacancy", "site": ["Al", "2b", 0, 0, 0.5]}, "method": {"name": "HSE06 supercell at one k-point, with the atoms held where r²SCAN left them after a search in PBEsol, and corrected for its size", "program": "VASP 6.6.1, with our DFT code for the band gap and the permittivities, and pydefect 0.10.1 for the correction", "known_error": "This sort of defect wasn't checked systematically, but donors' levels deeper than 0.1 eV were 0.3 eV from measured ones on average, and anion vacancies' 0.5 eV; it binds localised holes less deeply than our study in r²SCAN, by up to 2 eV in the widest gaps."}, "notes": ["The remaining notes are on the crystal's structure and ground state.", "The gap in r²SCAN is typically 20 to 30% too narrow, by our tests."], "caution": "Some of these results are doubtful; see the notes after them.", "values": {"stable_charges": null, "transition_levels": null}, "structure": {"cell": {"a": 5.571, "c": 10.909}, "sites": [["Zn", "2a", 0, 0, 0], ["Al", "2b", 0, 0, 0.5], ["Al", "2c", 0, 0.5, 0.25], ["Se", "8g", 0.2385, 0.2511, 0.6313]], "relaxed_in": "r²SCAN", "starting_structure": "a measured one from the Crystallography Open Database"}, "ground_state": {"method": "r²SCAN", "program": "our DFT code", "energy_above_hull_meV_per_atom": 0, "magnetic_order": "none"}, "notes_on_the_results": {"notes": ["Charges from +3 to −3 were calculated, in a supercell of 56 atoms whose images lie 11.1 Å apart. There, at one mean-value k-point, away from Γ, VASP relaxed 41 defect structures with PBEsol, and then, with r²SCAN, the best at each charge that the defect held. A relaxation stops, often at its first step in the second functional, once it is predicted to gain under 4 meV more in the first or 8 meV in the second, and that gain is counted. One that runs out of steps may have up to 50 meV left. The size correction (after Kumagai and Oba) uses a static permittivity of 8.3 to 8.4 by axis. Of two sites it is on the one that is lowest at a charge of −3, by 0.12 eV in PBEsol. Its other charges were started only there, and on another site its levels may differ.", "VASP then ran HSE06 on four of the defect's structures and on the perfect cell, with the atoms held. Those are the states that were stable in r²SCAN or might become so, and the hybrid hasn't tested any other charge. The valence-band top is the perfect cell's highest level, moved by r²SCAN's step from its k-point to the true top, and the gap of 3.3 eV is HSE06's by our DFT code.", "Its levels in HSE06 aren't settled, since not every run finished soundly.", "Counting from the valence-band top, the study from r²SCAN's energies, in the same gap, has (+1/−2) unsettled at 1.19 eV; (−2/−3) at 2.31 eV. That study's energy at a charge of −2 isn't plain r²SCAN's, whose self-interaction tends to spread a carrier. The trapped hole's energy is taken from its orbital, as calculated in the same structure without that carrier. Not all of that study's levels are settled.", "These further numbers aren't settled. By HSE06's own states, at +1, −2 and −3, (+1/−2) lies 1.35 eV above the valence-band top, and (−2/−3) lies 1.24 eV below the conduction-band bottom.", "The remaining notes are on the crystal's structure and ground state.", "Only estimates put some other structures of this formula higher, so one may still be lower. They rest partly on a stored DFT result in our DFT code's r²SCAN+rVV10, shifted by a fit to the scale of our DFT code's r²SCAN, and partly on a structure that a learned potential relaxed, and DFT didn't."]}, "run_times": {"this_property": ["Our DFT code, r²SCAN single point (7 atoms, 4×4×4 k-mesh): 7 s on 4 vCPUs (Intel Xeon 6975P-C).", "Our DFT code, HSE06 single point with band energies (7 atoms, 4×4×4 k-mesh, bands at 2 k-points): 39 s on 16 vCPUs (Intel Xeon).", "Our DFT code, r²SCAN single point with band energies (7 atoms, 128 k-points, bands at 4 k-points): 8 s on 4 vCPUs (Intel Xeon 6975P-C).", "Our DFT code, r²SCAN DFPT Γ-point phonons, permittivity and Born charges with their ground state (7 atoms, 5×5×5 k-mesh, further k-points of its own for the field's response): 28 s on 16 vCPUs (AMD EPYC).", "pydefect, finite-size charge corrections, 54 runs: 1 to 4 s each on 4 vCPUs, summing to 2.0 min.", "Its runs, timed or not, include those on the perfect crystal, and the semilocal search for the defect's structures."]}}